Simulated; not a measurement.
{"reaction": "AsH2(tBu) → AsH(tBu) + H", "what": "Loss of H from (tert-butyl)arsine as a radical, in the gas", "ligands": {"tBu": "tert-butyl"}, "about": "Each species is calculated as one uncharged molecule in vacuum, in its lowest form found, whatever its form in a real solid, liquid or vapour. Molecules are chosen to fill series, and some have never been made.", "method": {"program": "The DFT code, in Gaussian basis sets, with all electrons and scalar relativity (X2C).", "structures": "Shapes, conformers and spins were searched with the learned potential OrbMol-v2. The lowest few of each spin were then relaxed in PBE0-D3(BJ), which also gave the harmonic vibrations. That used x2c-TZVPPall on C and H, and the energies' basis on other atoms.", "energies": "Single points on those structures, each with a search for lower electronic states, in x2c-TZVPPall (quadruple zeta from K on) with added diffuse functions, and with no counterpoise correction. Open shells are unrestricted, and so is a singlet where that lowers it. Each species has the spin that is lowest in ωB97M-V, which is the main method. ωB97M(2) is a double hybrid.", "CCSD(T)": "On restricted Hartree–Fock orbitals, in x2c-TZVPPall, plus MP2's change on going to x2c-QZVPPall with added diffuse functions. Hf to Hg instead have cc-pwCVTZ-PP and cc-pwCVQZ-PP, with core potentials. The valence is correlated, with any shells just under it, and the rest is frozen. It isn't extrapolated to a complete basis.", "thermal_terms": "An ideal gas at 1 bar, of rigid rotors with PBE0-D3(BJ)'s unscaled harmonic vibrations. The entropy of modes under about 100 cm⁻¹ is damped by Grimme's formula. Only one conformer counts, so entropies and free energies of floppy molecules are rough. All the methods share these terms, and the spin–orbit shift.", "charges_and_bond_orders": "Intrinsic charges and spin populations come from the DFT code's own form of intrinsic atomic orbitals, and bond orders are Wiberg–Mayer indices in similar orbitals.", "spin_orbit_coupling": "Only degenerate radicals' first-order lowering is counted, from their PBE0 orbitals, or for a free atom from the DFT code's built-in PBE atom."}, "check_against_measurements": "On 36 measured main-group bond enthalpies (nearly all to H, halogens or alkyls, and none of them to Ga or In), ωB97M-V is off by a mean of 10 kJ/mol (3.1%), and passes the marks that were set beforehand. Its changes between like molecules are 18% off, and 40 of the 40 clear ones have the right sign. The other methods' mean errors are PBE0-D3(BJ) 4.7% on 39, r²SCAN-D4 5.4% on 39, ωB97M(2) 3.3%, CCSD(T) 3.3% on 38. Cases that the two ωB97M functionals were probably fitted to don't count for those.", "check_of_the_search": "Of 139 random reactions that were searched again, with 2.5 times the effort and other random starts, 0 of 263 species and 2 of 32 saddles came out over 4 kJ/mol lower. The largest fall in a barrier was 41 kJ/mol (13%). The reaction enthalpies moved by a mean of 0.1 kJ/mol (0.04%). That leaves out 1 whose repeat hadn't ended.", "products_less_reactants": {"enthalpy_at_298_K_kJ_per_mol": {"ωB97M-V": 306.2, "PBE0-D3(BJ)": 298.9, "r²SCAN-D4": 301.2, "ωB97M(2)": 310.9, "CCSD(T)": 309.0}, "agreement": "The 5 values agree on its sign. They span 12 kJ/mol, or 4% of ωB97M-V's.", "its_parts_kJ_per_mol": {"ωB97M-V electronic energy": 324.2, "spin–orbit shift": 0.0, "PBE0-D3(BJ) zero-point energy": -23.9, "heating to 298 K": 5.9}, "PBE0-D3(BJ)_entropy_at_298_K_J_per_mol_K": 119, "ωB97M-V_Gibbs_energy_at_1_bar_kJ_per_mol": {"298 K": 271, "500 K": 246, "700 K": 220}, "D3(BJ)_dispersion's_part_of_PBE0's_value_kJ_per_mol": 2.3}, "the_broken_bond_in_PBE0-D3(BJ)": {"ligand": "H", "distances_Å": {"As–H": 1.522}, "bond_order": 0.98, "relaxed_force_constant_N_per_m": 277, "ligand's_intrinsic_charge_e": -0.03, "ligand's_Bader_charge_e": -0.28, "electronic_energy_to_part_the_unrelaxed_fragments_kJ_per_mol": 318, "their_relaxation_afterwards_kJ_per_mol": {"the rest": -1, "the ligand": 0}}, "ceilings_on_the_rate": {"method": "A rough ceiling, as no path was searched: the equilibrium constant, times the rate at which the two products would rejoin if every collision of hard spheres 5 Å across did so, and at most kT/h. A barrier to rejoining, a change of spin or the need to line up makes the real rate lower, perhaps by powers of ten. It's the forward rate alone, in the high-pressure limit, so a small molecule at a reactor's pressure can be far slower, and a surface far faster. The rates aren't checked against measurements, and an error of 10 kJ/mol changes one 8-fold at 300 °C. The methods share their entropies, whose error can be tenfold too, and isn't in the spread.", "200 °C": {"log10_of_the_rate_per_s": {"ωB97M-V": -16.9, "PBE0-D3(BJ)": -16.1, "r²SCAN-D4": -16.4, "ωB97M(2)": -17.5, "CCSD(T)": -17.3}, "spread_across_methods_in_powers_of_ten": 1.3, "in_ωB97M-V": {"set_by": "the products' parting", "ΔH_kJ_per_mol": 309, "log10_of_the_prefactor_of_exp(−ΔH/RT)_per_s": 17.1}}, "300 °C": {"log10_of_the_rate_per_s": {"ωB97M-V": -11.0, "PBE0-D3(BJ)": -10.4, "r²SCAN-D4": -10.6, "ωB97M(2)": -11.5, "CCSD(T)": -11.3}, "spread_across_methods_in_powers_of_ten": 1.1, "in_ωB97M-V": {"set_by": "the products' parting", "ΔH_kJ_per_mol": 309, "log10_of_the_prefactor_of_exp(−ΔH/RT)_per_s": 17.2}}, "400 °C": {"log10_of_the_rate_per_s": {"ωB97M-V": -6.9, "PBE0-D3(BJ)": -6.3, "r²SCAN-D4": -6.5, "ωB97M(2)": -7.2, "CCSD(T)": -7.1}, "spread_across_methods_in_powers_of_ten": 0.9, "in_ωB97M-V": {"set_by": "the products' parting", "ΔH_kJ_per_mol": 310, "log10_of_the_prefactor_of_exp(−ΔH/RT)_per_s": 17.2}}}, "species": [{"species": "AsH2(tBu)", "name": "(tert-butyl)arsine", "formula": "C4H11As", "spin": "singlet", "starts_relaxed": {"by the learned potential": 24, "by DFT, until clearly higher": 1}, "in_PBE0-D3(BJ)": {"bonds_to_the_centre": [{"ligand": "H", "count": 2, "distances_Å": {"As–H": 1.522}, "bond_order": 0.98, "relaxed_force_constant_N_per_m": 277, "ligand's_intrinsic_charge_e": -0.03}, {"ligand": "tBu", "count": 1, "distances_Å": {"As–C": 1.999}, "bond_order": 0.93, "relaxed_force_constant_N_per_m": 210, "ligand's_intrinsic_charge_e": -0.1}], "angles_degrees": {"C–As–H": [96], "H–As–H": [92]}, "centre's_charge_e": {"intrinsic": 0.17, "Bader": 0.78}, "dipole_moment_D": 1.11, "highest_filled_level_eV": -7.02, "orbital_gap_eV": 6.68, "zero_point_energy_kJ_per_mol": 359.8, "entropy_at_298_K_J_per_mol_K": 355, "strongest_harmonic_infrared_bands_[cm⁻¹,km/mol]": [[2172, 100], [2185, 114], [3022, 61], [3030, 48], [3098, 67]], "atoms_Å": "As 0.000 0.000 0.000; H 0.376 1.442 -0.311; H -0.276 0.331 1.460; C -1.885 0.188 -2.120; C -1.900 0.164 -0.598; C -2.628 -1.076 -0.098; C -2.561 1.420 -0.056; H -1.357 1.064 -2.503; H -2.910 0.225 -2.503; H -1.408 -0.703 -2.534; H -2.644 -1.121 0.993; H -3.667 -1.064 -0.444; H -2.166 -1.994 -0.469; H -2.046 2.321 -0.394; H -3.599 1.477 -0.402; H -2.571 1.428 1.036"}}, {"species": "AsH(tBu)", "name": "(tert-butyl)hydridoarsenic", "formula": "C4H10As", "spin": "doublet", "⟨S²⟩_in_ωB97M-V": 0.753, "starts_relaxed": {"by the learned potential": 24, "by DFT, until clearly higher": 1}, "in_PBE0-D3(BJ)": {"bonds_to_the_centre": [{"ligand": "H", "count": 1, "distances_Å": {"As–H": 1.527}, "bond_order": 0.98, "relaxed_force_constant_N_per_m": 271, "ligand's_intrinsic_charge_e": -0.04}, {"ligand": "tBu", "count": 1, "distances_Å": {"As–C": 1.996}, "bond_order": 0.94, "relaxed_force_constant_N_per_m": 208, "ligand's_intrinsic_charge_e": -0.11}], "angles_degrees": {"C–As–H": [94]}, "centre's_charge_e": {"intrinsic": 0.14, "Bader": 0.51}, "centre's_intrinsic_spin_population": 1.02, "dipole_moment_D": 1.21, "highest_filled_level_eV": -6.22, "orbital_gap_eV": 3.62, "zero_point_energy_kJ_per_mol": 335.9, "entropy_at_298_K_J_per_mol_K": 359, "strongest_harmonic_infrared_bands_[cm⁻¹,km/mol]": [[2153, 124], [3019, 66], [3029, 44], [3096, 62], [3121, 55]], "atoms_Å": "As 0.000 0.000 0.000; H 0.909 1.071 0.599; C 1.325 0.969 -2.370; C 1.188 -0.320 -1.572; C 2.552 -0.789 -1.084; C 0.531 -1.400 -2.422; H 1.798 1.757 -1.781; H 0.356 1.338 -2.713; H 1.946 0.794 -3.256; H 3.044 -0.027 -0.476; H 3.200 -1.002 -1.943; H 2.478 -1.702 -0.490; H 0.413 -2.334 -1.867; H -0.455 -1.091 -2.775; H 1.149 -1.612 -3.301"}}, {"species": "H", "name": "hydrogen atom", "formula": "H", "smiles": "[H]", "spin": "doublet", "⟨S²⟩_in_ωB97M-V": 0.75}], "run_times": ["search over shapes, conformers and spins, with the learned potential OrbMol-v2, 2 runs (15 to 16 atoms): 69 s each on 4 vCPUs (AMD EPYC).", "PBE0-D3(BJ) relaxations and vibrations, in the DFT code (16 atoms): 43 s on 8 vCPUs (AMD EPYC).", "single points in four functionals, with PBE0's charges and bond orders, in the DFT code (16 atoms): 44 s on 8 vCPUs (AMD EPYC).", "PBE0-D3(BJ) relaxations and vibrations, in the DFT code, 2 runs (1 to 15 atoms): 4 to 176 s each on 4 vCPUs (AMD EPYC, Intel Xeon).", "single points in four functionals, with PBE0's charges and bond orders, in the DFT code, 2 runs (1 to 15 atoms): 7 to 120 s each on 4 vCPUs (AMD EPYC, Intel Xeon).", "CCSD(T) in a triple-zeta basis, and MP2 in a quadruple-zeta one, in the DFT code, 2 runs (15 to 16 atoms): 55 to 384 s each on 16 vCPUs (AMD EPYC).", "CCSD(T) in a triple-zeta basis, and MP2 in a quadruple-zeta one, in the DFT code (1 atoms): 2 s on 4 vCPUs (AMD EPYC).", "PBE0-D3(BJ) single points of the two unrelaxed fragments, in the DFT code (15 atoms): 8 s on 4 vCPUs (AMD EPYC)."]}